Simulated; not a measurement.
{"formula": "Ta4CuGaC2", "space_group": "P-6m2", "property": "plasma frequency and Fermi velocity", "method": {"name": "r²SCAN", "program": "The DFT code and BoltzTraP2 26.3.1", "known_error": "In our tests on 28 metals, its plasma frequencies missed the measured ones by 13% in the median and were mostly too high, most of all in the magnets Fe and FeSn, at 1.7 and 2.6 times the measured."}, "notes": ["BoltzTraP2 interpolated the bands from 144 irreducible k-points. The sums over the Fermi surface are at 300 K, without spin–orbit coupling. The plasma frequency is Drude's, unscreened. All electrons are taken to have one mean free path λ, which isn't calculated. Correlations that make electrons heavier are left out."], "values": {"plasma_frequency_eV": 3.19, "rms_fermi_velocity_1e5_m_per_s": 3.63, "resistivity_times_mean_free_path_1e-16_ohm_m2": 19.7, "lowest_plasma_frequency_eV": 2.51, "highest_plasma_frequency_eV": 3.48, "resistivity_times_mean_free_path_along_best_axis_1e-16_ohm_m2": 16.5, "resistivity_times_mean_free_path_along_worst_axis_1e-16_ohm_m2": 32.7}, "structure": {"cell": {"a": 3.112, "c": 13.302}, "sites": [["Ta", "2g", 0, 0, 0.3375], ["Ta", "2h", "1/3", "2/3", 0.1538], ["Cu", "1a", 0, 0, 0], ["Ga", "1d", "1/3", "2/3", 0.5], ["C", "2i", "2/3", "1/3", 0.2441]], "relaxed_in": "r²SCAN", "starting_structure": "a calculated one from the Open Quantum Materials Database"}, "ground_state": {"method": "r²SCAN", "program": "dft", "energy_above_hull_meV_per_atom": 114, "magnetic_order": "none"}, "notes_on_the_results": {"notes": ["The plasma frequency is 3.48 eV in the ab plane and 2.51 along c, with a root mean square of 3.19. On their own k-mesh, these sums have 0.41 states per eV and atom at the Fermi level.", "The resistivity times λ is 16.5 × 10⁻¹⁶ Ω m² in the ab plane and 32.7 along c, with a harmonic mean of 19.7."]}, "run_times": {"this_property": ["r²SCAN single point with band energies, 2 runs (8 atoms, 507 k-points): 15 s (bands at 144 k-points) and 16 s (bands at 81 k-points) on 4 vCPUs.", "r²SCAN single point with band energies (8 atoms, 507 k-points, bands at 320 k-points): 14 s on 16 vCPUs (AMD EPYC).", "BoltzTraP2, band interpolation and Boltzmann transport, 2 runs (8 atoms, 5 bands): 4 s (81 irreducible k-points) and 7 s (144 irreducible k-points) on 4 vCPUs (Intel Xeon).", "Together these used 6.5 vCPU-minutes."]}}